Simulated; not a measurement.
{"material": "amorphous Hf₀.₉In₀.₁O₁.₉₅ on GaN", "family": "amorphous insulators on GaN and silicon carbide", "design": {"channel": "GaN", "host": "Hf", "guest": "In", "share": 0.1, "nitrogen": 0}, "what": "one periodic stack of amorphous Hf₀.₉In₀.₁O₁.₉₅ and GaN(0001), with two interfaces", "formula": "Ga120Hf32In4H18N120O79", "method": "Quenched from the melt with the learned potential PET-MAD, and partly relaxed in r²SCAN with the channel's inner planes held. The barriers use this stack's line-up, HSE06 edges for the channel, and dielectric-dependent PBE0 edges for the vibrating glass. The channel is two mirrored halves, whose backs are capped with hydrogen and face each other across a gap.", "check_against_measurements": {"summary": "Barriers for holes were compared with 18 photoemission values from three groups, mostly of simple oxides on GaN. A change of insulator within one group's values was 0.63 eV off, against 1.03 eV for predicting no change, but among the metal oxides alone it was hardly better than predicting no change. Barriers for electrons failed the same check (1.6 eV off, no better than no change), and oxynitrides, the interface's own dipole and the other properties are unchecked.", "properties": {"barrier for holes": {"bar": "missed, with an error in a change of 0.63 eV, where 0.5 was allowed and predicting no change gives 1.03", "least_change_taken_as_resolved": "0.65 eV"}}, "failed": {"barrier for electrons": "an error in a change of 1.63 eV, against a bar of 0.50 and 1.60 for predicting no change"}}, "known_limit": "Against 12 measured cases on GaN and SiC, ten of this method's conduction edges were within about 0.8 eV, as often high as low. MgO's was about 3 eV too low, and that of an oxide of Al and Ti 1.5 eV too high. So a change in the barrier for electrons between insulators was no better than predicting none.", "caveats": ["By our own rule, a cell is partly crystallised if its cations' strongest Bragg peak is over half a perfect crystal's. Glassy ones have 0.15 to 0.4 of it, and some lie between.", "The hybrid's gaps of these glasses can miss those of real films by about 2 eV either way. Silica's is 9.9 eV against a measured 8.9 (Afanas'ev and Stesmans, 2000), and MgO's barriers on GaN are 2.3 eV for holes and 0.1 for electrons, against a measured 1.2 and 2.8 (Supardan and colleagues, 2019)."], "against_photoemission": "This very pair wasn't compared. In the check's HfO₂ on GaN, the barrier for holes is 0.31 eV above the median of 2 series of measurements (whose values span 1.3 eV). This design may miss by another amount.", "quench_ps": 13.8, "partly_crystallised": false, "strongest_bragg_peak_of_the_cations": 0.315, "barriers_ev": {"electrons": 1.566, "holes": 0.981}, "r2scan_gap_at_one_k_point_ev": 2.278, "largest_force_left_ev_angstrom": 0.075, "structure_from_learned_potential": {"lattice_angstrom": [[9.567, 5.524, 0.0], [-9.567, 5.524, 0.0], [0.0, 0.0, 45.954]], "sites_fractional": [["Ga", 0.9973, 0.4985, 0.6093], ["Ga", 0.1619, 0.8329, 0.6129], ["Ga", 0.0031, 0.0039, 0.6132], ["Ga", 0.1654, 0.3344, 0.6073], ["Ga", 0.3261, 0.6604, 0.6093], ["Ga", 0.3292, 0.1697, 0.6125], ["Ga", 0.4982, 0.4973, 0.6107], ["Ga", 0.6594, 0.8268, 0.6102], ["Ga", 0.4918, 0.9931, 0.6115], ["Ga", 0.6598, 0.3285, 0.6113], ["Ga", 0.8308, 0.6593, 0.6094], ["Ga", 0.8301, 0.1648, 0.603], ["N", 0.1622, 0.6672, 0.5966], ["N", 0.3297, 0.001, 0.5982], ["N", 0.163, 0.1655, 0.5958], ["N", 0.3338, 0.4996, 0.5954], ["N", 0.4945, 0.8299, 0.5965], ["N", 0.4977, 0.3305, 0.5967], ["N", 0.6662, 0.6655, 0.596], ["N", 0.831, 0.9965, 0.5982], ["N", 0.66, 0.1606, 0.597], ["N", 0.8281, 0.4912, 0.5958], ["N", 0.9954, 0.8334, 0.5977], ["N", 0.9956, 0.3319, 0.5948], ["Ga", 0.1664, 0.6678, 0.5541], ["Ga", 0.3322, 0.0002, 0.5551], ["Ga", 0.1665, 0.1656, 0.554], ["Ga", 0.3347, 0.5008, 0.5535], ["Ga", 0.4993, 0.8331, 0.5541], ["Ga", 0.4992, 0.3328, 0.5544], ["Ga", 0.6667, 0.6661, 0.554], ["Ga", 0.8339, 0.9975, 0.5539], ["Ga", 0.6638, 0.1662, 0.5535], ["Ga", 0.8323, 0.4987, 0.5538], ["Ga", 0.9998, 0.8335, 0.5549], ["Ga", 0.001, 0.3348, 0.5524], ["N", 0.0, 0.5, 0.5401], ["N", 0.1667, 0.8333, 0.5401], ["N", 0.0, 0.0, 0.5401], ["N", 0.1667, 0.3333, 0.5401], ["N", 0.3333, 0.6667, 0.5401], ["N", 0.3333, 0.1667, 0.5401], ["N", 0.5, 0.5, 0.5401], ["N", 0.6667, 0.8333, 0.5401], ["N", 0.5, 0.0, 0.5401], ["N", 0.6667, 0.3333, 0.5401], ["N", 0.8333, 0.6667, 0.5401], ["N", 0.8333, 0.1667, 0.5401], ["Ga", 0.0, 0.5, 0.4975], ["Ga", 0.1667, 0.8333, 0.4975], ["Ga", 0.0, 0.0, 0.4975], ["Ga", 0.1667, 0.3333, 0.4975], ["Ga", 0.3333, 0.6667, 0.4975], ["Ga", 0.3333, 0.1667, 0.4975], ["Ga", 0.5, 0.5, 0.4975], ["Ga", 0.6667, 0.8333, 0.4975], ["Ga", 0.5, 0.0, 0.4975], ["Ga", 0.6667, 0.3333, 0.4975], ["Ga", 0.8333, 0.6667, 0.4975], ["Ga", 0.8333, 0.1667, 0.4975], ["N", 0.1667, 0.6667, 0.4836], ["N", 0.3333, 1.0, 0.4836], ["N", 0.1667, 0.1667, 0.4836], ["N", 0.3333, 0.5, 0.4836], ["N", 0.5, 0.8333, 0.4836], ["N", 0.5, 0.3333, 0.4836], ["N", 0.6667, 0.6667, 0.4836], ["N", 0.8333, 1.0, 0.4836], ["N", 0.6667, 0.1667, 0.4836], ["N", 0.8333, 0.5, 0.4836], ["N", 0.0, 0.8333, 0.4836], ["N", 1.0, 0.3333, 0.4836], ["Ga", 0.1667, 0.6667, 0.441], ["Ga", 0.3333, 1.0, 0.441], ["Ga", 0.1667, 0.1667, 0.441], ["Ga", 0.3333, 0.5, 0.441], ["Ga", 0.5, 0.8333, 0.441], ["Ga", 0.5, 0.3333, 0.441], ["Ga", 0.6667, 0.6667, 0.441], ["Ga", 0.8333, 1.0, 0.441], ["Ga", 0.6667, 0.1667, 0.441], ["Ga", 0.8333, 0.5, 0.441], ["Ga", 0.0, 0.8333, 0.441], ["Ga", 1.0, 0.3333, 0.441], ["N", 0.0, 0.5, 0.4271], ["N", 0.1667, 0.8333, 0.4271], ["N", 0.0, 0.0, 0.4271], ["N", 0.1667, 0.3333, 0.4271], ["N", 0.3333, 0.6667, 0.4271], ["N", 0.3333, 0.1667, 0.4271], ["N", 0.5, 0.5, 0.4271], ["N", 0.6667, 0.8333, 0.4271], ["N", 0.5, 0.0, 0.4271], ["N", 0.6667, 0.3333, 0.4271], ["N", 0.8333, 0.6667, 0.4271], ["N", 0.8333, 0.1667, 0.4271], ["Ga", 0.0, 0.5, 0.3845], ["Ga", 0.1667, 0.8333, 0.3845], ["Ga", 0.0, 0.0, 0.3845], ["Ga", 0.1667, 0.3333, 0.3845], ["Ga", 0.3333, 0.6667, 0.3845], ["Ga", 0.3333, 0.1667, 0.3845], ["Ga", 0.5, 0.5, 0.3845], ["Ga", 0.6667, 0.8333, 0.3845], ["Ga", 0.5, 0.0, 0.3845], ["Ga", 0.6667, 0.3333, 0.3845], ["Ga", 0.8333, 0.6667, 0.3845], ["Ga", 0.8333, 0.1667, 0.3845], ["N", 0.1667, 0.6667, 0.3706], ["N", 0.3333, 1.0, 0.3706], ["N", 0.1667, 0.1667, 0.3706], ["N", 0.3333, 0.5, 0.3706], ["N", 0.5, 0.8333, 0.3706], ["N", 0.5, 0.3333, 0.3706], ["N", 0.6667, 0.6667, 0.3706], ["N", 0.8333, 1.0, 0.3706], ["N", 0.6667, 0.1667, 0.3706], ["N", 0.8333, 0.5, 0.3706], ["N", 0.0, 0.8333, 0.3706], ["N", 1.0, 0.3333, 0.3706], ["H", 0.3333, 1.0, 0.3484], ["H", 0.1667, 0.1667, 0.3484], ["H", 0.3333, 0.5, 0.3484], ["H", 0.5, 0.8333, 0.3484], ["H", 0.6667, 0.6667, 0.3484], ["H", 0.6667, 0.1667, 0.3484], ["H", 0.8333, 0.5, 0.3484], ["H", 0.0, 0.8333, 0.3484], ["H", 1.0, 0.3333, 0.3484], ["Ga", 0.9985, 0.5022, 0.0002], ["Ga", 0.1659, 0.8301, 0.0014], ["Ga", 0.9988, 0.9986, 0.9988], ["Ga", 0.1681, 0.336, 0.0], ["Ga", 0.3405, 0.6706, 0.9979], ["Ga", 0.333, 0.1647, 0.9991], ["Ga", 0.5015, 0.4946, 0.0003], ["Ga", 0.6673, 0.8374, 0.0014], ["Ga", 0.4953, 0.9992, 0.0004], ["Ga", 0.6647, 0.3305, 0.0017], ["Ga", 0.8337, 0.6704, 0.0005], ["Ga", 0.8376, 0.1682, 0.0012], ["N", 0.1702, 0.6641, 0.0133], ["N", 0.3303, 0.9989, 0.0147], ["N", 0.1661, 0.1662, 0.0127], ["N", 0.3364, 0.5021, 0.0131], ["N", 0.5004, 0.8354, 0.0144], ["N", 0.4981, 0.3281, 0.015], ["N", 0.6653, 0.6673, 0.0134], ["N", 0.8364, 0.0016, 0.0146], ["N", 0.6665, 0.1629, 0.014], ["N", 0.8308, 0.5019, 0.0143], ["N", 0.0009, 0.8353, 0.0143], ["N", 0.0033, 0.3384, 0.0146], ["Ga", 0.1677, 0.666, 0.0561], ["Ga", 0.3332, 0.0003, 0.0567], ["Ga", 0.1668, 0.1663, 0.0558], ["Ga", 0.3337, 0.5006, 0.0559], ["Ga", 0.4996, 0.8331, 0.0565], ["Ga", 0.4994, 0.3324, 0.0568], ["Ga", 0.6664, 0.6666, 0.0563], ["Ga", 0.8343, 0.0004, 0.0567], ["Ga", 0.6665, 0.1655, 0.0565], ["Ga", 0.8333, 0.5005, 0.0567], ["Ga", 0.0003, 0.8341, 0.0566], ["Ga", 0.001, 0.3345, 0.0567], ["N", 0.0, 0.5, 0.0704], ["N", 0.1667, 0.8333, 0.0704], ["N", 0.0, 0.0, 0.0704], ["N", 0.1667, 0.3333, 0.0704], ["N", 0.3333, 0.6667, 0.0704], ["N", 0.3333, 0.1667, 0.0704], ["N", 0.5, 0.5, 0.0704], ["N", 0.6667, 0.8333, 0.0704], ["N", 0.5, 0.0, 0.0704], ["N", 0.6667, 0.3333, 0.0704], ["N", 0.8333, 0.6667, 0.0704], ["N", 0.8333, 0.1667, 0.0704], ["Ga", 0.0, 0.5, 0.113], ["Ga", 0.1667, 0.8333, 0.113], ["Ga", 0.0, 0.0, 0.113], ["Ga", 0.1667, 0.3333, 0.113], ["Ga", 0.3333, 0.6667, 0.113], ["Ga", 0.3333, 0.1667, 0.113], ["Ga", 0.5, 0.5, 0.113], ["Ga", 0.6667, 0.8333, 0.113], ["Ga", 0.5, 0.0, 0.113], ["Ga", 0.6667, 0.3333, 0.113], ["Ga", 0.8333, 0.6667, 0.113], ["Ga", 0.8333, 0.1667, 0.113], ["N", 0.1667, 0.6667, 0.127], ["N", 0.3333, 1.0, 0.127], ["N", 0.1667, 0.1667, 0.127], ["N", 0.3333, 0.5, 0.127], ["N", 0.5, 0.8333, 0.127], ["N", 0.5, 0.3333, 0.127], ["N", 0.6667, 0.6667, 0.127], ["N", 0.8333, 1.0, 0.127], ["N", 0.6667, 0.1667, 0.127], ["N", 0.8333, 0.5, 0.127], ["N", 0.0, 0.8333, 0.127], ["N", 1.0, 0.3333, 0.127], ["Ga", 0.1667, 0.6667, 0.1695], ["Ga", 0.3333, 1.0, 0.1695], ["Ga", 0.1667, 0.1667, 0.1695], ["Ga", 0.3333, 0.5, 0.1695], ["Ga", 0.5, 0.8333, 0.1695], ["Ga", 0.5, 0.3333, 0.1695], ["Ga", 0.6667, 0.6667, 0.1695], ["Ga", 0.8333, 1.0, 0.1695], ["Ga", 0.6667, 0.1667, 0.1695], ["Ga", 0.8333, 0.5, 0.1695], ["Ga", 0.0, 0.8333, 0.1695], ["Ga", 1.0, 0.3333, 0.1695], ["N", 0.0, 0.5, 0.1835], ["N", 0.1667, 0.8333, 0.1835], ["N", 0.0, 0.0, 0.1835], ["N", 0.1667, 0.3333, 0.1835], ["N", 0.3333, 0.6667, 0.1835], ["N", 0.3333, 0.1667, 0.1835], ["N", 0.5, 0.5, 0.1835], ["N", 0.6667, 0.8333, 0.1835], ["N", 0.5, 0.0, 0.1835], ["N", 0.6667, 0.3333, 0.1835], ["N", 0.8333, 0.6667, 0.1835], ["N", 0.8333, 0.1667, 0.1835], ["Ga", 0.0, 0.5, 0.2261], ["Ga", 0.1667, 0.8333, 0.2261], ["Ga", 0.0, 0.0, 0.2261], ["Ga", 0.1667, 0.3333, 0.2261], ["Ga", 0.3333, 0.6667, 0.2261], ["Ga", 0.3333, 0.1667, 0.2261], ["Ga", 0.5, 0.5, 0.2261], ["Ga", 0.6667, 0.8333, 0.2261], ["Ga", 0.5, 0.0, 0.2261], ["Ga", 0.6667, 0.3333, 0.2261], ["Ga", 0.8333, 0.6667, 0.2261], ["Ga", 0.8333, 0.1667, 0.2261], ["N", 0.1667, 0.6667, 0.24], ["N", 0.3333, 1.0, 0.24], ["N", 0.1667, 0.1667, 0.24], ["N", 0.3333, 0.5, 0.24], ["N", 0.5, 0.8333, 0.24], ["N", 0.5, 0.3333, 0.24], ["N", 0.6667, 0.6667, 0.24], ["N", 0.8333, 1.0, 0.24], ["N", 0.6667, 0.1667, 0.24], ["N", 0.8333, 0.5, 0.24], ["N", 0.0, 0.8333, 0.24], ["N", 1.0, 0.3333, 0.24], ["H", 0.3333, 1.0, 0.2622], ["H", 0.1667, 0.1667, 0.2622], ["H", 0.3333, 0.5, 0.2622], ["H", 0.5, 0.8333, 0.2622], ["H", 0.6667, 0.6667, 0.2622], ["H", 0.6667, 0.1667, 0.2622], ["H", 0.8333, 0.5, 0.2622], ["H", 0.0, 0.8333, 0.2622], ["H", 1.0, 0.3333, 0.2622], ["O", 0.6604, 0.2998, 0.6517], ["O", 0.3486, 0.0624, 0.7763], ["O", 0.5029, 0.5269, 0.8009], ["O", 0.9942, 0.4873, 0.6496], ["O", 0.6894, 0.5455, 0.7545], ["O", 0.4125, 0.1355, 0.9064], ["Hf", 0.0682, 0.9101, 0.6814], ["Hf", 0.8303, 0.3321, 0.938], ["O", 0.3048, 0.4433, 0.6932], ["Hf", 0.6723, 0.6527, 0.6723], ["O", 0.9958, 0.5083, 0.7059], ["O", 0.9792, 0.0004, 0.9578], ["Hf", 0.9438, 0.2953, 0.8228], ["O", 0.6081, 0.9598, 0.8704], ["O", 0.3848, 0.6864, 0.958], ["O", 0.8064, 0.8187, 0.7477], ["O", 0.1113, 0.3841, 0.8491], ["Hf", 0.5072, 0.3028, 0.932], ["O", 0.575, 0.9592, 0.7023], ["Hf", 0.6086, 0.6118, 0.8829], ["O", 0.4493, 0.1483, 0.7102], ["O", 0.3769, 0.8687, 0.9066], ["O", 0.8098, 0.6283, 0.8045], ["Hf", 0.006, 0.6735, 0.8088], ["O", 0.6841, 0.7502, 0.8507], ["Hf", 0.3962, 0.9161, 0.7888], ["O", 0.4521, 0.9656, 0.9608], ["O", 0.681, 0.8694, 0.9613], ["O", 0.6347, 0.8034, 0.6503], ["O", 0.5981, 0.7462, 0.9127], ["Hf", 0.916, 0.2831, 0.73], ["O", 0.4956, 0.4584, 0.9612], ["O", 0.2897, 0.6825, 0.7054], ["O", 0.0414, 0.2923, 0.6964], ["O", 0.1509, 0.8118, 0.9616], ["O", 0.251, 0.5002, 0.9001], ["O", 0.356, 0.0037, 0.8301], ["O", 0.1609, 0.0892, 0.7056], ["O", 0.8694, 0.0059, 0.907], ["In", 0.1343, 0.5658, 0.8767], ["Hf", 0.2527, 0.3532, 0.8732], ["Hf", 0.6851, 0.9071, 0.8333], ["O", 0.1565, 0.4824, 0.7452], ["O", 0.9457, 0.2798, 0.9096], ["O", 0.0711, 0.8717, 0.8169], ["In", 0.3583, 0.505, 0.9384], ["O", 0.8007, 0.6771, 0.9055], ["Hf", 0.4074, 0.9097, 0.8613], ["O", 0.2121, 0.7465, 0.779], ["O", 0.7784, 0.3127, 0.7514], ["O", 0.5216, 0.5128, 0.6497], ["O", 0.1501, 0.3542, 0.6461], ["O", 0.5166, 0.6864, 0.7567], ["Hf", 0.1915, 0.2384, 0.6747], ["Hf", 0.353, 0.5178, 0.7342], ["O", 0.1638, 0.2084, 0.9033], ["O", 0.774, 0.2632, 0.6961], ["Hf", 0.2237, 0.0602, 0.8099], ["Hf", 0.793, 0.1197, 0.8861], ["O", 0.6586, 0.3092, 0.9619], ["Hf", 0.861, 0.689, 0.7291], ["O", 0.9677, 0.5322, 0.9056], ["O", 0.5613, 0.7116, 0.7024], ["O", 0.8139, 0.6141, 0.6485], ["O", 0.7455, 0.889, 0.7932], ["O", 0.652, 0.4746, 0.858], ["O", 0.9861, 0.6023, 0.8506], ["Hf", 0.8115, 0.4607, 0.873], ["O", 0.4914, 0.9746, 0.652], ["In", 0.3098, 0.1558, 0.7399], ["O", 0.8666, 0.8055, 0.6918], ["In", 0.9308, 0.0348, 0.7702], ["O", 0.9613, 0.2287, 0.7843], ["O", 0.1127, 0.8548, 0.9105], ["O", 0.3556, 0.3568, 0.7467], ["O", 0.6718, 0.0874, 0.921], ["O", 0.8552, 0.0946, 0.8421], ["O", 0.2896, 0.2366, 0.8359], ["Hf", 0.1505, 0.4932, 0.6781], ["O", 0.9627, 0.5094, 0.9604], ["O", 0.6987, 0.3623, 0.9094], ["O", 0.8508, 0.7111, 0.9604], ["O", 0.0324, 0.0388, 0.6531], ["O", 0.501, 0.8829, 0.8209], ["Hf", 0.0286, 0.1785, 0.9343], ["O", 0.0752, 0.7896, 0.7171], ["Hf", 0.8008, 0.8344, 0.9327], ["Hf", 0.6382, 0.8808, 0.7357], ["O", 0.434, 0.5022, 0.8566], ["O", 0.5866, 0.314, 0.8033], ["O", 0.8258, 0.0713, 0.7355], ["O", 0.9548, 0.6165, 0.7602], ["O", 0.1312, 0.0819, 0.7737], ["Hf", 0.9878, 0.6897, 0.9336], ["O", 0.5289, 0.9398, 0.7594], ["O", 0.1766, 0.3387, 0.9594], ["O", 0.9112, 0.4428, 0.8051], ["O", 0.3192, 0.2063, 0.6507], ["O", 0.1465, 0.8424, 0.652], ["Hf", 0.5732, 0.1319, 0.6848], ["O", 0.4572, 0.4272, 0.9069], ["O", 0.8779, 0.2058, 0.9623], ["O", 0.3082, 0.6509, 0.6496], ["O", 0.8101, 0.2902, 0.859], ["Hf", 0.295, 0.9713, 0.9319], ["Hf", 0.8273, 0.4536, 0.6747], ["Hf", 0.5332, 0.8837, 0.9332], ["O", 0.2754, 0.7234, 0.8525], ["Hf", 0.7509, 0.4277, 0.7786], ["O", 0.3431, 0.1495, 0.9589], ["Hf", 0.6685, 0.6751, 0.7824], ["Hf", 0.4685, 0.7923, 0.6747], ["O", 0.7364, 0.5372, 0.7001], ["Hf", 0.4936, 0.3921, 0.8277], ["Hf", 0.1359, 0.6555, 0.7376]]}, "structure_after_r2scan": {"lattice_angstrom": [[9.567, 5.524, 0.0], [-9.567, 5.524, 0.0], [0.0, 0.0, 45.954]], "sites_fractional": [["Ga", 0.9997, 0.4992, 0.6095], ["Ga", 0.1643, 0.8338, 0.6129], ["Ga", 0.0059, 0.0046, 0.6134], ["Ga", 0.1677, 0.3347, 0.6076], ["Ga", 0.3286, 0.6611, 0.6094], ["Ga", 0.3322, 0.1708, 0.6125], ["Ga", 0.5008, 0.4977, 0.6109], ["Ga", 0.6623, 0.8272, 0.6105], ["Ga", 0.4944, 0.9934, 0.6115], ["Ga", 0.6627, 0.3292, 0.6116], ["Ga", 0.8331, 0.6598, 0.6097], ["Ga", 0.8327, 0.1657, 0.6035], ["N", 0.1645, 0.6678, 0.5967], ["N", 0.3323, 0.0016, 0.5982], ["N", 0.1655, 0.1664, 0.5959], ["N", 0.3363, 0.5002, 0.5955], ["N", 0.4972, 0.8302, 0.5966], ["N", 0.5007, 0.3315, 0.5967], ["N", 0.6686, 0.6658, 0.5961], ["N", 0.8333, 0.9973, 0.5982], ["N", 0.6623, 0.1612, 0.597], ["N", 0.8306, 0.4918, 0.5959], ["N", 0.9977, 0.834, 0.5977], ["N", 0.998, 0.3328, 0.5949], ["Ga", 0.1666, 0.6679, 0.5543], ["Ga", 0.3326, 0.0005, 0.5552], ["Ga", 0.1668, 0.1659, 0.5541], ["Ga", 0.335, 0.5007, 0.5536], ["Ga", 0.4995, 0.8331, 0.5542], ["Ga", 0.4997, 0.333, 0.5545], ["Ga", 0.6668, 0.666, 0.5542], ["Ga", 0.834, 0.9975, 0.5541], ["Ga", 0.664, 0.1662, 0.5537], ["Ga", 0.8326, 0.4988, 0.554], ["Ga", 0.0, 0.8337, 0.555], ["Ga", 0.0011, 0.3349, 0.5527], ["N", 0.0, 0.5, 0.5401], ["N", 0.1667, 0.8333, 0.5401], ["N", 0.0, 0.0, 0.5401], ["N", 0.1667, 0.3333, 0.5401], ["N", 0.3333, 0.6667, 0.5401], ["N", 0.3333, 0.1667, 0.5401], ["N", 0.5, 0.5, 0.5401], ["N", 0.6667, 0.8333, 0.5401], ["N", 0.5, 0.0, 0.5401], ["N", 0.6667, 0.3333, 0.5401], ["N", 0.8333, 0.6667, 0.5401], ["N", 0.8333, 0.1667, 0.5401], ["Ga", 0.0, 0.5, 0.4975], ["Ga", 0.1667, 0.8333, 0.4975], ["Ga", 0.0, 0.0, 0.4975], ["Ga", 0.1667, 0.3333, 0.4975], ["Ga", 0.3333, 0.6667, 0.4975], ["Ga", 0.3333, 0.1667, 0.4975], ["Ga", 0.5, 0.5, 0.4975], ["Ga", 0.6667, 0.8333, 0.4975], ["Ga", 0.5, 0.0, 0.4975], ["Ga", 0.6667, 0.3333, 0.4975], ["Ga", 0.8333, 0.6667, 0.4975], ["Ga", 0.8333, 0.1667, 0.4975], ["N", 0.1667, 0.6667, 0.4836], ["N", 0.3333, 1.0, 0.4836], ["N", 0.1667, 0.1667, 0.4836], ["N", 0.3333, 0.5, 0.4836], ["N", 0.5, 0.8333, 0.4836], ["N", 0.5, 0.3333, 0.4836], ["N", 0.6667, 0.6667, 0.4836], ["N", 0.8333, 1.0, 0.4836], ["N", 0.6667, 0.1667, 0.4836], ["N", 0.8333, 0.5, 0.4836], ["N", 0.0, 0.8333, 0.4836], ["N", 1.0, 0.3333, 0.4836], ["Ga", 0.1667, 0.6667, 0.441], ["Ga", 0.3333, 1.0, 0.441], ["Ga", 0.1667, 0.1667, 0.441], ["Ga", 0.3333, 0.5, 0.441], ["Ga", 0.5, 0.8333, 0.441], ["Ga", 0.5, 0.3333, 0.441], ["Ga", 0.6667, 0.6667, 0.441], ["Ga", 0.8333, 1.0, 0.441], ["Ga", 0.6667, 0.1667, 0.441], ["Ga", 0.8333, 0.5, 0.441], ["Ga", 0.0, 0.8333, 0.441], ["Ga", 1.0, 0.3333, 0.441], ["N", 0.0, 0.5, 0.4271], ["N", 0.1667, 0.8333, 0.4271], ["N", 0.0, 0.0, 0.4271], ["N", 0.1667, 0.3333, 0.4271], ["N", 0.3333, 0.6667, 0.4271], ["N", 0.3333, 0.1667, 0.4271], ["N", 0.5, 0.5, 0.4271], ["N", 0.6667, 0.8333, 0.4271], ["N", 0.5, 0.0, 0.4271], ["N", 0.6667, 0.3333, 0.4271], ["N", 0.8333, 0.6667, 0.4271], ["N", 0.8333, 0.1667, 0.4271], ["Ga", 0.0, 0.5, 0.3845], ["Ga", 0.1667, 0.8333, 0.3845], ["Ga", 0.0, 0.0, 0.3845], ["Ga", 0.1667, 0.3333, 0.3845], ["Ga", 0.3333, 0.6667, 0.3845], ["Ga", 0.3333, 0.1667, 0.3845], ["Ga", 0.5, 0.5, 0.3845], ["Ga", 0.6667, 0.8333, 0.3845], ["Ga", 0.5, 0.0, 0.3845], ["Ga", 0.6667, 0.3333, 0.3845], ["Ga", 0.8333, 0.6667, 0.3845], ["Ga", 0.8333, 0.1667, 0.3845], ["N", 0.1667, 0.6667, 0.3706], ["N", 0.3333, 1.0, 0.3706], ["N", 0.1667, 0.1667, 0.3706], ["N", 0.3333, 0.5, 0.3706], ["N", 0.5, 0.8333, 0.3706], ["N", 0.5, 0.3333, 0.3706], ["N", 0.6667, 0.6667, 0.3706], ["N", 0.8333, 1.0, 0.3706], ["N", 0.6667, 0.1667, 0.3706], ["N", 0.8333, 0.5, 0.3706], ["N", 0.0, 0.8333, 0.3706], ["N", 1.0, 0.3333, 0.3706], ["H", 0.3333, 1.0, 0.3484], ["H", 0.1667, 0.1667, 0.3484], ["H", 0.3333, 0.5, 0.3484], ["H", 0.5, 0.8333, 0.3484], ["H", 0.6667, 0.6667, 0.3484], ["H", 0.6667, 0.1667, 0.3484], ["H", 0.8333, 0.5, 0.3484], ["H", 0.0, 0.8333, 0.3484], ["H", 1.0, 0.3333, 0.3484], ["Ga", 0.9984, 0.5034, 0.0002], ["Ga", 0.1666, 0.8317, 0.0012], ["Ga", 0.9995, 0.0004, 0.9988], ["Ga", 0.1685, 0.3377, 0.0], ["Ga", 0.3409, 0.6722, 0.9979], ["Ga", 0.3336, 0.1661, 0.999], ["Ga", 0.5019, 0.4959, 0.0001], ["Ga", 0.6677, 0.8393, 0.0011], ["Ga", 0.4955, 0.0001, 0.0002], ["Ga", 0.6648, 0.3314, 0.0018], ["Ga", 0.8342, 0.6721, 0.0004], ["Ga", 0.8378, 0.1695, 0.0013], ["N", 0.1705, 0.6656, 0.0133], ["N", 0.3309, 0.0002, 0.0145], ["N", 0.1668, 0.1679, 0.0127], ["N", 0.3371, 0.5035, 0.0131], ["N", 0.5009, 0.8368, 0.0143], ["N", 0.4983, 0.3295, 0.0149], ["N", 0.6657, 0.669, 0.0133], ["N", 0.8368, 0.0028, 0.0146], ["N", 0.6667, 0.1639, 0.014], ["N", 0.8309, 0.5033, 0.0143], ["N", 0.0015, 0.8367, 0.0143], ["N", 0.0036, 0.3398, 0.0146], ["Ga", 0.1677, 0.6662, 0.056], ["Ga", 0.3332, 0.0005, 0.0565], ["Ga", 0.1667, 0.1665, 0.0557], ["Ga", 0.3338, 0.5009, 0.0558], ["Ga", 0.4996, 0.8335, 0.0564], ["Ga", 0.4992, 0.3325, 0.0568], ["Ga", 0.6664, 0.6668, 0.0562], ["Ga", 0.8343, 0.0005, 0.0567], ["Ga", 0.6664, 0.1656, 0.0565], ["Ga", 0.8331, 0.5007, 0.0566], ["Ga", 0.0003, 0.8343, 0.0565], ["Ga", 0.001, 0.3347, 0.0566], ["N", 0.0, 0.5, 0.0704], ["N", 0.1667, 0.8333, 0.0704], ["N", 0.0, 0.0, 0.0704], ["N", 0.1667, 0.3333, 0.0704], ["N", 0.3333, 0.6667, 0.0704], ["N", 0.3333, 0.1667, 0.0704], ["N", 0.5, 0.5, 0.0704], ["N", 0.6667, 0.8333, 0.0704], ["N", 0.5, 0.0, 0.0704], ["N", 0.6667, 0.3333, 0.0704], ["N", 0.8333, 0.6667, 0.0704], ["N", 0.8333, 0.1667, 0.0704], ["Ga", 0.0, 0.5, 0.113], ["Ga", 0.1667, 0.8333, 0.113], ["Ga", 0.0, 0.0, 0.113], ["Ga", 0.1667, 0.3333, 0.113], ["Ga", 0.3333, 0.6667, 0.113], ["Ga", 0.3333, 0.1667, 0.113], ["Ga", 0.5, 0.5, 0.113], ["Ga", 0.6667, 0.8333, 0.113], ["Ga", 0.5, 0.0, 0.113], ["Ga", 0.6667, 0.3333, 0.113], ["Ga", 0.8333, 0.6667, 0.113], ["Ga", 0.8333, 0.1667, 0.113], ["N", 0.1667, 0.6667, 0.127], ["N", 0.3333, 1.0, 0.127], ["N", 0.1667, 0.1667, 0.127], ["N", 0.3333, 0.5, 0.127], ["N", 0.5, 0.8333, 0.127], ["N", 0.5, 0.3333, 0.127], ["N", 0.6667, 0.6667, 0.127], ["N", 0.8333, 1.0, 0.127], ["N", 0.6667, 0.1667, 0.127], ["N", 0.8333, 0.5, 0.127], ["N", 0.0, 0.8333, 0.127], ["N", 1.0, 0.3333, 0.127], ["Ga", 0.1667, 0.6667, 0.1695], ["Ga", 0.3333, 1.0, 0.1695], ["Ga", 0.1667, 0.1667, 0.1695], ["Ga", 0.3333, 0.5, 0.1695], ["Ga", 0.5, 0.8333, 0.1695], ["Ga", 0.5, 0.3333, 0.1695], ["Ga", 0.6667, 0.6667, 0.1695], ["Ga", 0.8333, 1.0, 0.1695], ["Ga", 0.6667, 0.1667, 0.1695], ["Ga", 0.8333, 0.5, 0.1695], ["Ga", 0.0, 0.8333, 0.1695], ["Ga", 1.0, 0.3333, 0.1695], ["N", 0.0, 0.5, 0.1835], ["N", 0.1667, 0.8333, 0.1835], ["N", 0.0, 0.0, 0.1835], ["N", 0.1667, 0.3333, 0.1835], ["N", 0.3333, 0.6667, 0.1835], ["N", 0.3333, 0.1667, 0.1835], ["N", 0.5, 0.5, 0.1835], ["N", 0.6667, 0.8333, 0.1835], ["N", 0.5, 0.0, 0.1835], ["N", 0.6667, 0.3333, 0.1835], ["N", 0.8333, 0.6667, 0.1835], ["N", 0.8333, 0.1667, 0.1835], ["Ga", 0.0, 0.5, 0.2261], ["Ga", 0.1667, 0.8333, 0.2261], ["Ga", 0.0, 0.0, 0.2261], ["Ga", 0.1667, 0.3333, 0.2261], ["Ga", 0.3333, 0.6667, 0.2261], ["Ga", 0.3333, 0.1667, 0.2261], ["Ga", 0.5, 0.5, 0.2261], ["Ga", 0.6667, 0.8333, 0.2261], ["Ga", 0.5, 0.0, 0.2261], ["Ga", 0.6667, 0.3333, 0.2261], ["Ga", 0.8333, 0.6667, 0.2261], ["Ga", 0.8333, 0.1667, 0.2261], ["N", 0.1667, 0.6667, 0.24], ["N", 0.3333, 1.0, 0.24], ["N", 0.1667, 0.1667, 0.24], ["N", 0.3333, 0.5, 0.24], ["N", 0.5, 0.8333, 0.24], ["N", 0.5, 0.3333, 0.24], ["N", 0.6667, 0.6667, 0.24], ["N", 0.8333, 1.0, 0.24], ["N", 0.6667, 0.1667, 0.24], ["N", 0.8333, 0.5, 0.24], ["N", 0.0, 0.8333, 0.24], ["N", 1.0, 0.3333, 0.24], ["H", 0.3333, 1.0, 0.2622], ["H", 0.1667, 0.1667, 0.2622], ["H", 0.3333, 0.5, 0.2622], ["H", 0.5, 0.8333, 0.2622], ["H", 0.6667, 0.6667, 0.2622], ["H", 0.6667, 0.1667, 0.2622], ["H", 0.8333, 0.5, 0.2622], ["H", 0.0, 0.8333, 0.2622], ["H", 1.0, 0.3333, 0.2622], ["O", 0.6663, 0.3001, 0.6518], ["O", 0.3549, 0.0655, 0.7762], ["O", 0.5098, 0.5298, 0.8006], ["O", 0.9974, 0.4873, 0.6497], ["O", 0.6993, 0.5511, 0.755], ["O", 0.4145, 0.1387, 0.9062], ["Hf", 0.0727, 0.9111, 0.6817], ["Hf", 0.8289, 0.3328, 0.9382], ["O", 0.3096, 0.4457, 0.6925], ["Hf", 0.6758, 0.6511, 0.673], ["O", 0.0009, 0.5092, 0.706], ["O", 0.9802, 0.0036, 0.958], ["Hf", 0.9483, 0.298, 0.8234], ["O", 0.6106, 0.9575, 0.8715], ["O", 0.3854, 0.689, 0.958], ["O", 0.8185, 0.8242, 0.7483], ["O", 0.1154, 0.3859, 0.8494], ["Hf", 0.5087, 0.3057, 0.9317], ["O", 0.5821, 0.9591, 0.7021], ["Hf", 0.6116, 0.6157, 0.8828], ["O", 0.4527, 0.1429, 0.71], ["O", 0.3769, 0.8713, 0.9063], ["O", 0.8194, 0.6331, 0.8047], ["Hf", 0.015, 0.678, 0.809], ["O", 0.6879, 0.7514, 0.8501], ["Hf", 0.4032, 0.9203, 0.7888], ["O", 0.4534, 0.9671, 0.9606], ["O", 0.6813, 0.8725, 0.9612], ["O", 0.6405, 0.8031, 0.6505], ["O", 0.5988, 0.7484, 0.9126], ["Hf", 0.9225, 0.2852, 0.7302], ["O", 0.4957, 0.4601, 0.961], ["O", 0.2966, 0.6855, 0.7052], ["O", 0.0467, 0.2934, 0.6964], ["O", 0.1529, 0.8133, 0.9615], ["O", 0.2545, 0.5047, 0.8998], ["O", 0.3612, 0.0076, 0.8299], ["O", 0.1678, 0.0911, 0.7054], ["O", 0.8693, 0.01, 0.9074], ["In", 0.1375, 0.5693, 0.8764], ["Hf", 0.2588, 0.3562, 0.8735], ["Hf", 0.6909, 0.9112, 0.8338], ["O", 0.1663, 0.4853, 0.7442], ["O", 0.9463, 0.2834, 0.9098], ["O", 0.0776, 0.8772, 0.8156], ["In", 0.3584, 0.5078, 0.9383], ["O", 0.8029, 0.6817, 0.9056], ["Hf", 0.412, 0.9123, 0.8609], ["O", 0.2222, 0.7494, 0.7786], ["O", 0.7884, 0.3197, 0.7516], ["O", 0.5265, 0.5133, 0.6496], ["O", 0.1527, 0.3534, 0.6461], ["O", 0.5281, 0.6913, 0.7565], ["Hf", 0.1979, 0.2413, 0.675], ["Hf", 0.3653, 0.5244, 0.7334], ["O", 0.1659, 0.2122, 0.9037], ["O", 0.7793, 0.2635, 0.6964], ["Hf", 0.2309, 0.0657, 0.81], ["Hf", 0.7943, 0.1239, 0.8862], ["O", 0.6569, 0.3085, 0.962], ["Hf", 0.8685, 0.6915, 0.7297], ["O", 0.9717, 0.5373, 0.9056], ["O", 0.5621, 0.707, 0.7025], ["O", 0.8183, 0.6154, 0.6486], ["O", 0.7518, 0.8934, 0.7937], ["O", 0.6567, 0.4802, 0.8581], ["O", 0.9895, 0.6073, 0.8507], ["Hf", 0.8154, 0.466, 0.8731], ["O", 0.4977, 0.9749, 0.6518], ["In", 0.3173, 0.159, 0.7398], ["O", 0.871, 0.8059, 0.6919], ["In", 0.9383, 0.0376, 0.7706], ["O", 0.9633, 0.2284, 0.7851], ["O", 0.1112, 0.86, 0.9108], ["O", 0.3717, 0.3639, 0.7447], ["O", 0.6727, 0.0932, 0.921], ["O", 0.8588, 0.098, 0.8429], ["O", 0.2955, 0.24, 0.8365], ["Hf", 0.155, 0.4941, 0.6784], ["O", 0.9613, 0.5105, 0.9606], ["O", 0.7015, 0.368, 0.9095], ["O", 0.8506, 0.713, 0.9604], ["O", 0.0364, 0.039, 0.6531], ["O", 0.5085, 0.8904, 0.8212], ["Hf", 0.0288, 0.1815, 0.9343], ["O", 0.0821, 0.7908, 0.7168], ["Hf", 0.802, 0.8376, 0.9327], ["Hf", 0.6459, 0.8851, 0.7361], ["O", 0.4383, 0.5071, 0.8562], ["O", 0.5956, 0.3194, 0.8043], ["O", 0.8337, 0.0739, 0.7356], ["O", 0.9639, 0.6206, 0.7605], ["O", 0.1426, 0.0941, 0.7736], ["Hf", 0.9889, 0.6925, 0.9336], ["O", 0.5385, 0.9448, 0.7598], ["O", 0.1762, 0.3411, 0.9594], ["O", 0.9203, 0.4479, 0.8054], ["O", 0.3241, 0.2074, 0.6506], ["O", 0.1506, 0.8441, 0.652], ["Hf", 0.5794, 0.1309, 0.6847], ["O", 0.4564, 0.4286, 0.9063], ["O", 0.8771, 0.2071, 0.9625], ["O", 0.3134, 0.6519, 0.6495], ["O", 0.8124, 0.2946, 0.859], ["Hf", 0.2953, 0.9743, 0.9316], ["Hf", 0.8323, 0.4539, 0.6754], ["Hf", 0.5346, 0.8872, 0.9326], ["O", 0.2761, 0.7279, 0.8516], ["Hf", 0.7589, 0.432, 0.7793], ["O", 0.344, 0.1514, 0.9588], ["Hf", 0.6775, 0.6795, 0.7834], ["Hf", 0.4734, 0.7925, 0.6748], ["O", 0.7427, 0.5384, 0.7005], ["Hf", 0.499, 0.3968, 0.828], ["Hf", 0.1429, 0.6576, 0.7378]]}, "definitions": "The barrier for holes is the channel's valence edge less the insulator's, and that for electrons is the insulator's conduction edge less the channel's. By our own rule, the glass's valence edge passes over one filled level for every 20 anions, which in oxides usually puts it 0.2 to 0.7 eV under the highest, and with nitrogen can put it further. Its conduction edge passes over up to as many empty levels that are spread over fewer than ten atoms.", "run_times": ["r²SCAN and HSE06 on the channel's crystal (4 atoms): 11 s on 16 vCPUs (Intel Xeon).", "melt, quench and vibrations of the glass with PET-MAD, 6 runs (106 atoms): 1,585 to 1,782 s each on 4 vCPUs (AMD EPYC, Intel Xeon).", "r²SCAN relaxation of the glass in the DFT code, 6 runs (106 atoms): 212 to 595 s each on 16 vCPUs (AMD EPYC).", "levels of the glass in the DFT code, once with HSE06 and twice with dielectric-dependent PBE0, 6 runs (106 atoms): 540 to 1,050 s each on 16 vCPUs (AMD EPYC).", "melt and quench of the insulator on the channel with PET-MAD, 10 runs (283 atoms): 709 to 3,453 s each on 16 vCPUs (AMD EPYC, Intel Xeon).", "r²SCAN relaxation of the stack in the DFT code, 10 runs (373 atoms): 553 to 808 s each on 16 vCPUs (AMD EPYC, Intel Xeon)."]}